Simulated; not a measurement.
{"formula": "Pb2ZrTiO6", "space_group": "R3m", "property": "point defect", "of": {"defect": "Bi on Pb's site", "site": ["Pb", "3a", 0, 0, 0.4975]}, "method": {"name": "r²SCAN supercell at one k-point, searched from several starting structures in PBEsol, corrected for its size, and set against HSE06's band edges, with the energies of the states that are stable or nearly so from a larger supercell of 130 atoms", "program": "VASP 6.6.1, with our DFT code for the band edges and the permittivity, and pydefect 0.10.1 for the correction", "known_error": "Twenty donors' levels were 0.15 eV from measured ones on average, but the seven deeper than 0.1 eV were 0.4 off and the worst 1.4; formation energies were 0.5 eV off for Schottky and Frenkel pairs, nearly all in halides, and a like calculation of neutral oxygen vacancies was 0.8 eV off; those tests had no larger supercell."}, "notes": ["Spin–orbit coupling is left out, and could move a level in the 6p shell of Bi by half an eV or more, though hardly one in its 6s shell.", "The remaining notes are on the crystal's structure and ground state.", "In a wide-gap oxide of Ti, V, Nb, Ta, Mo or W, the gap in r²SCAN is typically 0 to 15% below the measured edge of absorption, by our tests."], "caution": "Some of these results are doubtful; see the notes after them.", "values": {"host_band_gap_eV": 3.88, "stable_charges": [1], "further_charges_may_be_stable": true, "transition_levels": [], "formation_energy_with_fermi_level_at_valence_band_top_eV": {"+1": -1.86}, "formation_energy_with_fermi_level_in_mid_gap_eV": 0.09, "growth_for_these_energies": {"favours_the_defect": "most", "chemical_potentials_from_elements_at_0_K_eV": {"Bi": 0.0, "Pb": -0.34}, "in_equilibrium_with": ["the phases into which the crystal would decompose, in its place", "elemental Bi", "solid ZrO₂ from the Materials Project", "solid PbTiO₃ from the Materials Project", "solid Bi₁₂TiO₂₀ from the Materials Project"]}}, "structure": {"cell": {"a": 5.735, "c": 14.245}, "sites": [["Pb", "3a", 0, 0, 0], ["Pb", "3a", 0, 0, 0.4975], ["Zr", "3a", 0, 0, 0.7296], ["Ti", "3a", 0, 0, 0.2297], ["O", "9b", 0.1667, 0.8333, 0.2936], ["O", "9b", 0.1768, 0.8232, 0.7987]], "relaxed_in": "r²SCAN", "starting_structure": "a calculated one from the Materials Project"}, "ground_state": {"method": "r²SCAN", "program": "our DFT code", "energy_above_hull_meV_per_atom": 31, "magnetic_order": "none"}, "notes_on_the_results": {"notes": ["Charges from +1 to −1 were calculated, in a supercell of 60 atoms whose images lie 10.0 Å apart. There, at one mean-value k-point, away from Γ, VASP relaxed 18 defect structures with PBEsol, and then, with r²SCAN, the best at each charge that the defect held. A relaxation stops, often at its first step in the second functional, once it is predicted to gain under 4 meV more in the first or 8 meV in the second, and that gain is counted. One that runs out of steps may have up to 50 meV left. The size correction (after Kumagai and Oba) uses a static permittivity of 30 to 171 by axis. Each of two sites of Pb had its own search through the charges. The numbers here are for the site Pb2, on which the defect costs least in r²SCAN, to within 0.05 eV, at a charge of −1.", "Aligned by the mean electrostatic potential, HSE06's valence-band top lies 0.43 eV below r²SCAN's, and its conduction-band bottom 0.46 eV above r²SCAN's, whose gap is 2.99 eV with the supercell's settings. These values leave out spin–orbit coupling, which narrows the ground state's gap by 0.04 eV. Unless it is said below, a deep level stays put while those edges move, so its depth changes by that edge's shift.", "With r²SCAN, VASP also relaxed the states that are stable or nearly so in a larger supercell, of 130 atoms whose images lie 12.8 Å apart, and corrected them likewise. That changed their energies by −0.03 eV at +1, −0.06 eV at 0, +0.03 eV at 0 with the electron trapped, −0.03 eV at 0 with the electron trapped in another way and −0.10 eV at −1. The results include those changes, while the structures, the relaxation that follows a capture and any other state's energy are the first cell's. Counting from the valence-band top, the first cell alone gave (+1/−1) at 3.36 eV. Not all of that is settled.", "At a charge of +1, it has 9 O at 2.22 to 2.99 Å, where Pb had 9 O at 2.48 to 2.91 Å. At a charge of −1, it has 6 O at 2.34 to 3.03 Å, where Pb had 9 O at 2.48 to 2.91 Å, and lies 0.4 Å off the site.", "These energies put the crystal 31 meV per atom above its competing phases of other formulas, so it is taken as level with them, which narrows the chemical potentials' range or fixes them.", "The following capture's numbers are only for information, and aren't settled, since the energy of one of its two charges isn't. At a charge of 0 the defect can capture a hole from the valence-band top, which frees 3.48 eV. The atoms then move, by 2.7 amu^½ Å in mass-weighted distance, and give 0.73 eV to phonons, so the emission peaks at 2.75 eV. Of that relaxation, 0.29 eV is the correction for the cell's size, mostly for the ions' polarisation beyond it. The motion and its forces are only those within the cell. By the forces that set off that motion, the phonons' mean energy is 79 meV, and so the Huang–Rhys factor is 9.3. That makes the band 0.56 eV wide at half its height in the cold, and 0.59 eV at 300 K. The two states' parabolas cross 2.6 eV up, which is the classical barrier to capture without light. Any error in HSE06's gap passes into these energies. This capture is at the level (+1/0), 3.48 eV above the valence-band top and 0.40 eV below the conduction-band bottom. That isn't among the levels above, since the state at a charge of 0 misses being stable by 0.16 eV where it comes nearest. In that state the electron traps itself. 84% of its orbital is on one Ti. The Ti's 6 bonds to O, of 1.89 to 2.07 Å, change by between −0.01 and +0.15 Å.", "The levels on the other site are only for information, and are from r²SCAN's energies in the first supercell, counted from HSE06's valence-band top. On Pb1 it costs 0.08 eV less in mid-gap, and has (+1/0) at 3.42 eV; (0/−1) unsettled at 3.46 eV.", "At a charge of −1, but for the move of the conduction-band bottom to HSE06's, electrons are bound hardly more deeply than in the perfect crystal, if at all, and may lie on the host. So that charge isn't counted. Whether a charge more negative than +1 is stable isn't known, since that turns on an energy that this method can't give.", "These numbers aren't settled, and are only for information. With the Fermi level at the valence-band top, the formation energy came out at 1.62 eV at a charge of 0 and 4.79 eV at −1. Counted from the valence-band top, the runs put the level (+1/−1) at 3.32 eV.", "O₂ is taken as no richer than at 1000 K and 1 bar, and all else is at 0 K. With the Fermi level less than 1.86 eV above the valence-band top its energy is below zero, so it would form until it had pushed the Fermi level back.", "Only the nearest neighbours are listed, so longer bonds may be left out. An element's sites are numbered in the order in which the structure lists them. In such a compound of Pb and Ti, HSE06's gap may be too wide as well as too narrow, and the levels' depths err with it. The edges' error also passes into the formation energies of charged states, and of those with a shallow or localised carrier.", "The remaining notes are on the crystal's structure and ground state.", "Another structure of this formula, one from the Materials Project in space group P4mm, lies 10 meV per atom below the crystal."]}, "run_times": {"this_property": ["Our DFT code, r²SCAN single point (10 atoms, 4×4×4 k-mesh): 6 s on 4 vCPUs (AMD EPYC).", "Our DFT code, HSE06 single point with band energies (10 atoms, 50 k-points, bands at 3 k-points): 34 s on 16 vCPUs (AMD EPYC).", "Our DFT code, r²SCAN single point with band energies (10 atoms, 5×5×5 k-mesh, bands at 4 k-points): 7 s on 4 vCPUs (AMD EPYC).", "Our DFT code, r²SCAN DFPT Γ-point phonons, permittivity and Born charges with their ground state (10 atoms, 4×4×4 k-mesh, 4×4×4 k-mesh for the density and further k-points of its own for the field's response): 17 s on 16 vCPUs (AMD EPYC).", "Our DFT code, r²SCAN DFPT Γ-point phonons with their ground state (10 atoms, 320 k-points): 36 s on 16 vCPUs (AMD EPYC).", "pydefect, finite-size charge corrections, 32 runs: 2 to 4 s each on 4 vCPUs, summing to 82 s.", "Its runs, timed or not, include those on the perfect crystal, and any on an element, but not those behind its hull of competing phases."]}}